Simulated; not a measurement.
{"formula": "Pb2CuPuO8", "space_group": "C2/m", "property": "band gap", "method": {"name": "HSE06, without phonons or spin–orbit coupling", "program": "dft", "known_error": "We have no test on such magnets, and in our tests on four magnetic dioxides of actinides HSE06 missed the measured gap by 0.3 eV on average."}, "notes": ["Whether the gap is direct is judged in the zone of the magnetic cell, which is twice as large as the crystal's primitive cell and folds its bands.", "Spin–orbit coupling, which is left out, splits a partly filled f shell, and may change this gap markedly.", "The remaining notes are on the crystal's structure and ground state.", "A partly filled 5f shell has several states in r²SCAN, and a calculation can end in one that is up to 0.1 eV per atom above the lowest, with another gap and another ranking of the magnetic orders.", "r²SCAN puts the filled 5f levels of plutonium too high and the empty ones too low, so the real gap may be much wider than r²SCAN's, as it was by 1.5 to 2 eV in our tests of three dioxides.", "r²SCAN can choose the wrong magnetic order, or give one to a crystal that really has none."], "caution": "The crystal's structure or ground state is in some doubt; see the notes after the results.", "values": {"band_gap_eV": 2.09, "gap_type": "indirect", "least_direct_gap_eV": 2.19, "band_gap_with_spin_orbit_eV": null}, "structure": {"cell": {"a": 7.367, "b": 6.988, "c": 6.514, "beta": 96.83}, "sites": [["Pb", "4i", 0.4569, 0, 0.2365], ["Cu", "2a", 0, 0, 0], ["Pu", "2c", 0, 0, 0.5], ["O", "4g", 0, 0.2933, 0], ["O", "4h", 0, 0.3102, 0.5], ["O", "4i", 0.1672, 0, 0.241], ["O", "4i", 0.2007, 0, 0.6942]], "relaxed_in": "r²SCAN", "starting_structure": "a calculated one from the Alexandria database"}, "ground_state": {"method": "r²SCAN", "program": "dft", "energy_above_hull_meV_per_atom": 63, "band_gap_eV": 0.69, "band_gap_with_spin_orbit_eV": 0.65, "magnetic_order": "antiferromagnetic"}, "notes_on_the_results": {"notes": ["HSE06 with spin–orbit coupling isn't set up here for magnets. The change that the coupling makes in r²SCAN would leave a gap of 2.05 eV, but what it does to this partly filled shell there needn't hold in HSE06.", "The remaining notes are on the crystal's structure and ground state.", "The ground state's moments on plutonium are the spins alone, without the orbital moments that spin–orbit coupling brings. The real moments on plutonium, and their order, may be quite different, or they may vanish."]}, "run_times": {"this_property": ["HSE06 single point with band energies, 2 runs (24 atoms, 24 k-points, bands at 7 k-points, spin-polarised): 14 to 16 min each on 16 vCPUs (Intel Xeon).", "PBEsol+U single point, 2 runs (24 atoms, 12 k-points, spin-polarised): 76 to 85 s each on 4 vCPUs (Intel Xeon).", "PBEsol+U search for the lowest filling of the orbitals (24 atoms, 12 k-points, spin-polarised, light settings): 3.5 min on 4 vCPUs (Intel Xeon).", "Together these used 8.5 vCPU-hours."]}}